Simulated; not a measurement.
{"formula": "CaGe2", "space_group": "P6_3mc", "property": "Seebeck coefficient against doping and temperature", "of": {"carriers": "electrons"}, "method": {"name": "Boltzmann equation at a constant relaxation time, on r²SCAN's bands with spin–orbit coupling", "program": "The DFT code and BoltzTraP2 26.3.1", "known_error": "In our tests on six undoped semimetals at 300 K, it had the wrong sign in four, and missed the measured coefficients by 9 to 177 μV/K. In later tests with the DFT code on ScAs and WSi₂, whose bands overlap by over 1 eV, it had the right signs, and missed their small coefficients by up to 7 μV/K. Our only test on a doped crystal whose bands overlap by over 0.1 eV in r²SCAN was Cu₃SbSe₄, which is really a semiconductor, and there it missed measured coefficients by up to 340 μV/K. Our checks add no k-points between the lines that a note describes, so a value can occasionally be off by several times what they show, above all where many bands cross near an edge, as in a supercell."}, "notes": ["Each mass is that of one parabolic band with as many electrons and the same conductivity or Seebeck coefficient. Those are of the electrons alone, and count the undoped crystal's own among them.", "The values without an axis are for grains of all orientations side by side.", "While one sign of carrier conducts, the coefficient depends on how the relaxation time changes with energy, and not on its length. The second set of values has scattering in proportion to the density of states, which in doped crystals missed measurements by more, nearly always falling short, and sometimes had the wrong sign. Among undoped semimetals it had the measured sign in CoSi, NbP, NbAs, TaAs and ScAs, but on r²SCAN's bands not in Fe₂VAl.", "Doping only moves the Fermi level in the static crystal's bands, which is crude at 10²¹ per cm³. Phonon drag and polarons are left out, and whether the crystal can be so doped or so heated isn't calculated."], "caution": "Some of these results are doubtful; see the notes after them.", "values": {"net_doping_per_cm3": [1e+18, 1e+19, 1e+20, 1e+21], "seebeck_coefficient_microvolt_per_K": {"300 K": [-42, -42, -44, -37], "600 K": [-67, -67, -72, -68], "900 K": [-78, -79, -87, -91]}, "seebeck_coefficient_with_scattering_by_density_of_states_microvolt_per_K": {"300 K": [26, 24, 12, -12], "600 K": [60, 59, 52, -5], "900 K": [59, 59, 59, 17]}, "seebeck_coefficient_by_axis_microvolt_per_K": {"a": {"300 K": [-55, -55, -55, -41], "600 K": [-90, -90, -93, -77], "900 K": [-109, -110, -115, -104]}, "c": {"300 K": [-11, -12, -14, -17], "600 K": [-12, -13, -17, -25], "900 K": [-5, -6, -11, -27]}}, "conductivity_over_relaxation_time_1e18_per_ohm_m_s": {"300 K": [46, 46, 52, 110], "600 K": [48, 48, 53, 110], "900 K": [51, 51, 56, 110]}, "conductivity_over_relaxation_time_by_axis_1e18_per_ohm_m_s": {"a": {"300 K": [48, 49, 57, 140], "600 K": [50, 51, 58, 130], "900 K": [54, 54, 61, 130]}, "c": {"300 K": [41, 41, 43, 58], "600 K": [42, 42, 43, 56], "900 K": [45, 45, 45, 54]}}, "undoped_seebeck_coefficient_microvolt_per_K": {"300 K": -42, "600 K": -67, "900 K": -78}, "undoped_seebeck_coefficient_with_scattering_by_density_of_states_microvolt_per_K": {"300 K": 26, "600 K": 60, "900 K": 59}, "undoped_seebeck_coefficient_by_axis_microvolt_per_K": {"a": {"300 K": -55, "600 K": -90, "900 K": -109}, "c": {"300 K": -11, "600 K": -12, "900 K": -5}}, "undoped_conductivity_over_relaxation_time_1e18_per_ohm_m_s": {"300 K": 46, "600 K": 48, "900 K": 51}, "undoped_conductivity_over_relaxation_time_by_axis_1e18_per_ohm_m_s": {"a": {"300 K": 48, "600 K": 50, "900 K": 54}, "c": {"300 K": 41, "600 K": 42, "900 K": 45}}, "undoped_carriers_of_each_sign_per_cm3": {"300 K": 2.2e+20, "600 K": 2.4e+20, "900 K": 2.8e+20}, "fermi_level_above_the_conduction_band_bottom_eV": {"300 K": [0.1, 0.1, 0.12, 0.25], "600 K": [0.08, 0.08, 0.1, 0.24], "900 K": [0.05, 0.05, 0.07, 0.22]}, "conductivity_mass_in_electron_masses": {"300 K": [0.29, 0.29, 0.3, 0.34], "600 K": [0.31, 0.31, 0.32, 0.36], "900 K": [0.34, 0.34, 0.34, 0.38]}, "seebeck_mass_in_electron_masses": {"300 K": [1.4, 1.4, 1.4, 1.7], "600 K": [1.5, 1.5, 1.5, 1.7], "900 K": [1.6, 1.6, 1.6, 1.7]}, "highest_power_factor_over_relaxation_time_1e10_W_per_m_K2_s": {"300 K": 15, "600 K": 51, "900 K": 88}, "doping_at_that_power_factor_per_cm3": {"300 K": 9e+20, "600 K": 1e+21, "900 K": 1e+21}, "seebeck_coefficient_at_that_power_factor_microvolt_per_K": {"300 K": -38, "600 K": -68, "900 K": -91}, "overlap_of_these_bands_eV": 0.6}, "structure": {"cell": {"a": 4.001, "c": 10.151}, "sites": [["Ca", "2b", "1/3", "2/3", 0], ["Ge", "2a", 0, 0, 0.2077], ["Ge", "2b", "1/3", "2/3", 0.3123]], "relaxed_in": "r²SCAN", "starting_structure": "a calculated one from the Materials Project"}, "ground_state": {"method": "r²SCAN", "program": "dft", "energy_above_hull_meV_per_atom": 0, "magnetic_order": "none"}, "notes_on_the_results": {"notes": ["The undoped crystal's own electrons and holes change the coefficient by 10 μV/K or more up to 10²¹ per cm³ at 300 K, up to 10²¹ at 600 K and up to 10²¹ at 900 K, and the second set's often at heavier doping and lower temperature too. Those values hang on the overlap, and on giving electrons and holes the same relaxation time. r²SCAN can close a real gap. HSE06 gives these bands no gap.", "The bands have an overlap of 0.60 eV, against an overlap of 0.61 eV without spin–orbit coupling. A narrow gap or an overlap can change much with the method, and these results with it.", "Within 0.3 eV of their bottom, the conduction bands have minima at a point near k = (0.37, 0, 0) (6 valleys) and at M (3 valleys, 0.16 eV higher). Here k is in the reciprocal axes of the conventional cell. Valleys with a barrier of under 15 meV between them count as one. Where two bands cross, the interpolation can make the crossing look like a valley.", "The sums count the calculated bands' states within 1.2 eV of the band edges, with BoltzTraP2's limit on the Fermi function's argument (fd._FD_XMAX) set to 60. For the second set, our script finds the mean squared velocity at each energy in bins of 0.005 meV, on up to eight randomly shifted k-meshes.", "BoltzTraP2 interpolated the bands from 1,376 k-points that symmetry leaves distinct, and misses further points near the edges by about 1 meV. The crystal's lattice planes lie up to 10.2 Å apart, so each k-point near a band edge was put on a line of 16 across the zone, at right angles to those planes. As a check, the sums were repeated with lines of half as many, and with a Fourier series that is smoother from one line to the next, and on a coarser mesh of the interpolated bands, each time with other random shifts. That changes the given tables of Seebeck coefficients and conductivities by 4% or less, with a coefficient's size taken as at least 86 μV/K and at most 500.", "If the real crystal has a gap, even HSE06 may leave it too narrow or closed, since the structure was relaxed without one, which can move the bonds that set it.", "The undoped values hang on the overlap, and the coefficient above all on the assumption that electrons and holes have the same relaxation time. At 300, 600 and 900 K the two sets disagree even in its sign, so the bands alone don't settle it.", "The highest power factor is sought among the dopings of 10¹⁷ to 10²¹ per cm³ that give the coefficient the carriers' own sign, and leave the Fermi level within 0.5 eV of the overlap. At 600 and 900 K it is still rising at one of those limits. At 300, 600 and 900 K its coefficient is under 100 μV/K in size, so the carriers' own conduction of heat would leave a poor thermoelectric."]}, "run_times": {"this_property": ["r²SCAN+SOC single point with band energies, 4 runs (6 atoms, 400 k-points): from 14 s (bands at 36 k-points) to 26 s (bands at 153 k-points) on 16 vCPUs (AMD EPYC), summing to 85 s.", "r²SCAN+SOC single point with band energies, 4 runs (6 atoms, 400 k-points): from 5.2 min to 6.1 min (both of those: bands at 216 k-points) on 4 vCPUs (Intel Xeon), summing to 22 min.", "BoltzTraP2, band interpolation and Boltzmann transport, 4 runs (6 atoms, 18 bands): from 81 s to 3.2 min (both of those: 1,376 irreducible k-points) on 4 vCPUs (AMD EPYC), summing to 9.4 min.", "BoltzTraP2, band interpolation and search for valleys (6 atoms, 18 bands, 517 irreducible k-points): 23 s on 4 vCPUs (AMD EPYC).", "Together these used 2.5 vCPU-hours."]}}